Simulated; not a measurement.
{"formula": "RaGeF6", "space_group": "R-3", "property": "band gap", "method": {"name": "HSE06, without phonons or spin–orbit coupling, but for the values that name the coupling", "program": "dft"}, "notes": ["The change that spin–orbit coupling makes to the gap is from HSE06 made self-consistent with it.", "The remaining notes are on the crystal's structure and ground state.", "Nearly all the compounds of Ra from which the hull is built are copies of like elements' compounds, so a missing competing phase is likelier than usual."], "values": {"band_gap_eV": 8.52, "gap_type": "direct", "valence_top_at": "Γ", "conduction_bottom_at": "Γ", "least_direct_gap_eV": 8.52, "band_gap_with_spin_orbit_eV": 8.53, "least_direct_gap_with_spin_orbit_eV": 8.53}, "structure": {"cell": {"a": 7.406, "c": 7.28}, "sites": [["Ra", "3a", 0, 0, 0], ["Ge", "3b", 0, 0, 0.5], ["F", "18f", 0.0749, 0.2223, 0.6473]], "relaxed_in": "r²SCAN", "starting_structure": "a guess, made by putting other elements into another crystal's structure, with its cell estimated from like compounds, by learned potentials and a fit to DFT's volumes"}, "ground_state": {"method": "r²SCAN", "program": "dft", "energy_above_hull_meV_per_atom": 0, "band_gap_eV": 7.06, "band_gap_with_spin_orbit_eV": 7.06, "magnetic_order": "none"}, "notes_on_the_results": {"on_the_method": {"known_error": "In our tests on 19 halides to which it gave over 6 eV, HSE06 was 2 eV narrower than the measured gap on average."}}, "run_times": {"this_property": ["HSE06 single point with band energies (8 atoms, 54 k-points, bands at 2 k-points): 15 s on 16 vCPUs (Intel Xeon).", "HSE06 single point (8 atoms, 54 k-points): 6 s on 16 vCPUs (AMD EPYC).", "HSE06+SOC single point (8 atoms, 54 k-points): 11 min on 16 vCPUs (AMD EPYC).", "Together these used 3.1 vCPU-hours."]}}